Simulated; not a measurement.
{"formula": "YCu5", "space_group": "P6/mmm", "property": "shifts of the vibrations at Γ with pressure", "method": {"name": "harmonic modes at Γ, from force constants by perturbation theory in r²SCAN, in cells with 2% less and more volume, with the shape and atoms relaxed", "program": "The DFT code, with our own scripts for the modes and their slopes", "known_error": "In our only test on a metal, Sb, the slope was nearly twice the measured one, while in 14 insulators without moments, half of 62 measured slopes, all under 10 cm⁻¹ per GPa, were met within 0.4."}, "notes": ["A Grüneisen parameter is −d ln ν/d ln V, and a slope is that times the frequency over the bulk modulus, both at zero pressure and 0 K.", "Under 50 cm⁻¹ neither a Grüneisen parameter nor a slope counts as a value, since a small error in the forces can change them much.", "In our tests, two codes' Grüneisen parameters differed by up to 0.15 for lines above 170 cm⁻¹, and mostly by up to 0.4 for those from 90 to 150, and none under 90 was compared. For a line near 90 cm⁻¹ that pressure softens fast, they were −5.9 and −4.4.", "In our tests on 20 non-magnetic metals in r²SCAN, 1.5 times the k-points along each axis changed the highest line's Grüneisen parameter by 3% or less in 18, and by 10 and 14% in the other two.", "The k-points can move a metal's low modes far: in our tests a denser mesh raised one by half in one metal, and made a large imaginary one real in another."], "caution": "Some of these results are doubtful; see the notes after them.", "values": {"highest_mode_slope_cm-1_per_GPa": 5.1, "highest_mode_gruneisen_parameter": 2.35, "least_gruneisen_parameter_of_modes_from_50_cm-1": 0.1, "modes": [{"frequency_cm-1": 50, "symmetry": "A2u", "allowed_in": "infrared", "gruneisen_parameter": null, "slope_cm-1_per_GPa": null, "kinetic_energy_and_motion": "Y 77%, Cu 23%"}, {"frequency_cm-1": 107, "symmetry": "B1u", "allowed_in": "neither Raman nor infrared", "gruneisen_parameter": 0.1, "slope_cm-1_per_GPa": 0.1, "kinetic_energy_and_motion": "Cu 100%"}, {"frequency_cm-1": 116, "symmetry": "E1u", "allowed_in": "infrared", "gruneisen_parameter": 2.0, "slope_cm-1_per_GPa": 1.9, "kinetic_energy_and_motion": "Cu 62%, Y 38%"}, {"frequency_cm-1": 149, "symmetry": "E2g", "allowed_in": "Raman", "gruneisen_parameter": 2.2, "slope_cm-1_per_GPa": 2.6, "kinetic_energy_and_motion": "Cu 100%"}, {"frequency_cm-1": 167, "symmetry": "E1u", "allowed_in": "infrared", "gruneisen_parameter": 1.9, "slope_cm-1_per_GPa": 2.5, "kinetic_energy_and_motion": "Cu 77%, Y 23%"}, {"frequency_cm-1": 171, "symmetry": "E2u", "allowed_in": "neither Raman nor infrared", "gruneisen_parameter": 2.0, "slope_cm-1_per_GPa": 2.8, "kinetic_energy_and_motion": "Cu 100%"}, {"frequency_cm-1": 203, "symmetry": "B1g", "allowed_in": "neither Raman nor infrared", "gruneisen_parameter": 2.01, "slope_cm-1_per_GPa": 3.3, "kinetic_energy_and_motion": "Cu 100%"}, {"frequency_cm-1": 210, "symmetry": "E1u", "allowed_in": "infrared", "gruneisen_parameter": 2.1, "slope_cm-1_per_GPa": 3.6, "kinetic_energy_and_motion": "Cu 83%, Y 17%"}, {"frequency_cm-1": 262, "symmetry": "A2u", "allowed_in": "infrared", "gruneisen_parameter": 2.16, "slope_cm-1_per_GPa": 4.6, "kinetic_energy_and_motion": "Cu 99%"}, {"frequency_cm-1": 269, "symmetry": "B2u", "allowed_in": "neither Raman nor infrared", "gruneisen_parameter": 2.35, "slope_cm-1_per_GPa": 5.1, "kinetic_energy_and_motion": "Cu 100%"}], "bulk_modulus_GPa": 123, "percent_change_of_axes_for_1_percent_of_volume": {"a": 0.36, "c": 0.27}}, "structure": {"cell": {"a": 4.998, "c": 4.033}, "sites": [["Y", "1a", 0, 0, 0], ["Cu", "2c", "1/3", "2/3", 0], ["Cu", "3g", 0.5, 0, 0.5]], "relaxed_in": "r²SCAN", "starting_structure": "a measured one from the Crystallography Open Database"}, "ground_state": {"method": "r²SCAN", "program": "dft", "energy_above_hull_meV_per_atom": 0, "magnetic_order": "none"}, "notes_on_the_results": {"notes": ["If it's really a metal, free electrons largely hide the infrared lines.", "A separate calculation of its harmonic spectrum, by frozen waves, found no imaginary mode at its own wavevectors.", "The remaining notes are on the crystal's structure and ground state.", "Learned potentials relaxed some other structures of this formula and put them higher, and DFT didn't calculate them, so one may still be lower."]}, "run_times": {"this_property": ["r²SCAN relaxation in a fixed cell, 2 runs (6 atoms, 1,200 k-points, 1 step): 15 to 16 s each on 4 vCPUs (AMD EPYC).", "r²SCAN relaxation in a fixed cell, 3 runs (6 atoms, 1,200 k-points, 1 step): 7 to 9 s each on 16 vCPUs (AMD EPYC), summing to 24 s.", "r²SCAN DFPT Γ-point phonons with their ground state, 3 runs (6 atoms, 1,200 k-points): 7.7 to 9.4 min each on 16 vCPUs (AMD EPYC), summing to 26 min.", "Together these used 7.1 vCPU-hours."]}}